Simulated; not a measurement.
{"formula": "WOCl4", "space_group": "I4", "property": "relaxed structure and ground state", "method": {"name": "PBE+D3", "program": "dft", "in_general": "The crystal is relaxed with density functional theory in a plane-wave PAW code, using PBE+D3, with spin. That is PBE, a GGA functional, with the D3(BJ) correction for dispersion forces. DFT starts from a learned potential's guess (PET-MAD or PET-OMat) where that lies near the starting structure, and from the starting structure too where the guess goes far. A few collinear magnetic orders are tried wherever a moment survives, and the relaxation keeps the starting symmetry unless such an order lowers it. All this is at 0 K, for perfectly ordered crystals, without zero-point energy, spin–orbit coupling or a Hubbard U."}, "caution": "Some of these results are doubtful; see the notes after them.", "values": {"volume_Å3_per_atom": 23.74, "density_g_per_cm3": 3.98, "formation_energy_eV_per_atom": -1.308, "band_gap_eV": 1.9, "least_direct_gap_eV": 2.03, "magnetic_order": "none"}, "structure": {"cell": {"a": 8.517, "c": 3.927}, "sites": [["W", "2a", 0, 0, 0], ["O", "2a", 0, 0, 0.4445], ["Cl", "8c", 0.0691, 0.741, 0.9267]], "relaxed_in": "PBE+D3", "starting_structure": "a measured one from the Crystallography Open Database", "before_relaxation": {"space_group": "I4", "cell": {"a": 8.48, "c": 3.995}, "sites": [["W", "2a", 0, 0, 0], ["O", "2a", 0, 0, 0.455], ["Cl", "8c", 0.0669, 0.7416, 0.9211]]}}, "measured": ["Measured at an unlisted temperature: a = 8.480 Å and c = 3.995 Å (Hess and Hartung, Zeitschrift für anorganische und allgemeine Chemie 344, 157, 1966; COD 1537407). The relaxed volume is 0.8% smaller. In the measured cell, the relaxed fractional coordinates put every atom within 0.05 Å of its measured place."], "notes_on_the_results": {"notes": ["Relaxed WOCl₄: space group I4, 6 atoms in the primitive cell, 23.74 Å³ per atom, 3.98 g/cm³", "Neighbours: W has 2 O at 1.75 and 2.18 Å and 4 Cl at 2.30 Å [WO₂Cl₄ octahedron, uneven bonds, angles 83 to 97°]. O has 2 W at 1.75 and 2.18 Å (180° apart). Cl has 1 W at 2.30 Å. The shortest W–W distance is 3.93 Å.", "The strongest bonds, judged by their lengths, form chains, and the shortest contact between those is Cl–Cl at 3.60 Å.", "Formation energy: −1.308 eV per atom, from bcc W (space group Im-3m), O₂ molecules and Cl₂ molecules.", "D3's coefficients for W aren't steady in this crystal. As its lengths go from 85% to 102%, their change moves D3's energy by 28 meV per atom, by the program s-dftd3. In our tests of HSE06+D3, crystals in which it moved by over 8 meV per atom typically came out 2% larger in volume than in r²SCAN+rVV10, and others 3% smaller. So this cell and its energy may be false.", "Magnetism: no moments survive from a start with parallel spins.", "Band gap (PBE+D3): 1.90 eV, indirect, from a point near k = (0.02, 0.65, 0.01) to Γ. The least direct gap is 2.03 eV, at Γ. Here k is in the reciprocal axes of the conventional cell."], "on_the_method": {"caveats": ["D3's coefficients for W aren't steady in this crystal. As its lengths go from 85% to 102%, their change moves D3's energy by 28 meV per atom, by the program s-dftd3. In our tests of HSE06+D3, crystals in which it moved by over 8 meV per atom typically came out 2% larger in volume than in r²SCAN+rVV10, and others 3% smaller. So this cell and its energy may be false.", "D3's coefficients change steeply with this crystal's size, which may have given it a false cell, energy, modulus or magnetic order."]}}, "run_times": {"this_calculation": ["PBE+D3 single point (6 atoms, 81 k-points, spin-polarised): 4 s on 4 vCPUs (AMD EPYC).", "PBE+D3 relaxation, 2 runs (6 atoms): 6 s (320 k-points, 2 steps) and 16 s (81 k-points, 8 steps) on 4 vCPUs (AMD EPYC).", "PBE+D3 single point with band energies, 3 runs (6 atoms, 81 k-points): from 2 s (bands at 18 k-points) to 5 s (bands at 80 k-points) on 4 vCPUs (AMD EPYC), summing to 10 s.", "s-dftd3, D3 dispersion energies at several volumes (6 atoms): 2 s on 4 vCPUs (AMD EPYC).", "Together these used 2.5 vCPU-minutes."]}}